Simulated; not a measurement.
{"formula": "NbSi2", "space_group": "P6_222", "property": "surface energy and work function", "of": {"face": "(1 0 -1 1)", "termination": "half a plane of Si, with Si at 0.67 Å beneath it as cut"}, "method": {"name": "r²SCAN on a slab", "program": "dft", "known_error": "In our r²SCAN tests, work functions were 0.2 eV too low on average and up to 0.7 (37 faces of 16 crystals), and five elements' mean surface energies within 21% of measurement; compounds' are untested."}, "notes": ["The surface stress is rough: in our test on one face of a metal, it went from 0.8 to 1.9 N/m with the mesh and the thickness.", "The cut leaves half of one plane on each side, and a face that ends in a whole plane can have very different values.", "The cut breaks 26.8 Nb–Si (2.61 to 2.84 Å), 26.8 Si–Si (2.56 to 2.84 Å) and 5.4 Nb–Nb (3.25 Å) bonds per nm², for the two new faces together.", "The slab is bare and stoichiometric. A learned potential (PET-OMat) chose its cut and starting positions, from which r²SCAN relaxed it. A reconstruction may have been missed, and no other thickness was tried."], "caution": "Some of these results are doubtful; see the notes after them.", "values": {"surface_energy_J_per_m2": 1.94, "work_function_eV": 4.68, "tensile_surface_stress_averaged_over_directions_N_per_m": 1.9, "outer_atoms_move_out_from_slab_middle_A": {"Si": -0.22}}, "measured": ["Measured on NbSi2 (P6222): work function 4.2 eV.", "Measured on NbSi2 (P6222): work function 4.19 eV (298 K).", "Measured on NbSi2 (P6222): work function 4.18 eV (298 K)."], "structure": {"cell": {"a": 4.796, "c": 6.579}, "sites": [["Nb", "3c", 0.5, 0, 0], ["Si", "6i", 0.1584, 0.3168, 0]], "relaxed_in": "r²SCAN", "starting_structure": "a measured one from the Crystallography Open Database", "slab": {"atoms": 27, "thickness_A": 10.5, "surface_cell": {"a": 4.8, "b": 8.14, "gamma": 72.9}}}, "ground_state": {"method": "r²SCAN", "program": "dft", "energy_above_hull_meV_per_atom": 0, "magnetic_order": "none"}, "notes_on_the_results": {"notes": ["Relaxing forms new Si–Si bonds of 2.48 Å in place of severed ones.", "It moves Si atoms by up to 1.0 Å, so the values are of a face that has rearranged, and may no longer end as it was cut.", "Another cut of this face gives 2.13 J/m², as the mean of its two sides."]}, "run_times": {"this_property": ["The learned potential PET-OMat, first guess at the structure, which DFT may not use (9 atoms): 15 s on 4 vCPUs (Intel Xeon).", "The learned potential PET-OMat, screening and relaxations of candidate slabs, 4 runs (at most 112 atoms): from 29 s (1 face) to 3.2 min (14 faces) on 16 vCPUs (AMD EPYC), summing to 5.0 min.", "r²SCAN relaxation in a fixed cell, 5 runs (cell with vacuum): from 80 s (18 atoms, 64 k-points, 7 steps) to 9.0 min (54 atoms, 24 k-points, 5 steps) on 16 vCPUs, summing to 18 min.", "r²SCAN single point, 6 runs: from 23 s (18 atoms, 144 k-points, cell with vacuum) to 1.9 min (54 atoms, 60 k-points, cell with vacuum) on 16 vCPUs, summing to 6.4 min.", "r²SCAN single point, 3 runs (9 atoms): from 26 s (1,440 k-points) to 2.6 min (1,596 k-points) on 4 vCPUs, summing to 4.2 min.", "Together these used 8.3 vCPU-hours.", "These runs were for 5 cuts of its faces together."]}}